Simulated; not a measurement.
{"formula": "Zr3O2", "space_group": "R-3c", "property": "plasma frequency and Fermi velocity", "method": {"name": "r²SCAN", "program": "The DFT code and BoltzTraP2 26.3.1", "known_error": "In our tests on 28 metals, its plasma frequencies missed the measured ones by 13% in the median and were mostly too high, most of all in the magnets Fe and FeSn, at 1.7 and 2.6 times the measured."}, "notes": ["BoltzTraP2 interpolated the bands from 3126 irreducible k-points. The sums over the Fermi surface are at 300 K, without spin–orbit coupling. The plasma frequency is Drude's, unscreened. All electrons are taken to have one mean free path λ, which isn't calculated. Correlations that make electrons heavier are left out."], "structure": {"cell": {"a": 5.603, "c": 15.866}, "sites": [["Zr", "18e", 0.3312, 0, 0.25], ["O", "12c", 0, 0, 0.1627]], "relaxed_in": "r²SCAN", "starting_structure": "a calculated one from the Alexandria database"}, "values": {"plasma_frequency_eV": 1.63, "rms_fermi_velocity_1e5_m_per_s": 3.04, "resistivity_times_mean_free_path_1e-16_ohm_m2": 60.2, "lowest_plasma_frequency_eV": 1.46, "highest_plasma_frequency_eV": 1.92, "resistivity_times_mean_free_path_along_best_axis_1e-16_ohm_m2": 42.5, "resistivity_times_mean_free_path_along_worst_axis_1e-16_ohm_m2": 76.0}, "ground_state": {"method": "r²SCAN", "program": "dft", "energy_above_hull_meV_per_atom": 64, "magnetic_order": "none"}, "notes_on_the_results": {"notes": ["The plasma frequency is 1.46 eV in the ab plane and 1.92 along c, with a root mean square of 1.63.", "The resistivity times λ is 76.0 × 10⁻¹⁶ Ω m² in the ab plane and 42.5 along c, with a harmonic mean of 60.2."]}, "run_times": {"this_property": ["r²SCAN single point with band energies (10 atoms, 7×7×7 k-mesh, bands at 72 k-points): 12 s on 4 vCPUs (AMD EPYC).", "r²SCAN single point with band energies, 8 runs (10 atoms, 7×7×7 k-mesh): from 7 s (bands at 489 k-points) to 49 s (bands at 3,126 k-points) on 16 vCPUs (AMD EPYC), summing to 1.9 min.", "BoltzTraP2, band interpolation and Boltzmann transport, 5 runs (10 atoms, 4 bands): from 3 s (72 irreducible k-points) to 70 s (3,126 irreducible k-points) on 4 vCPUs (AMD EPYC), summing to 89 s.", "Together these used 38 vCPU-minutes."]}}